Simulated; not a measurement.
{"formula": "AlTe", "space_group": "C2/m", "property": "orbital make-up of the electronic states", "method": {"name": "r²SCAN+rVV10, with Löwdin's projections of the states", "program": "our DFT code", "known_error": "In our tests on 61 crystals, our DFT code and VASP agreed within 0.05 eV on a centre and 1 point on a share nine times in ten, but another choice of orbitals often changes a share by 10 to 60% of itself, and typically moves a centre by 0.1 eV, or by 0.3 for an early metal's d and 0.7 for a metal's p."}, "notes": ["Our DFT code projects the states on free atoms' orbitals, made orthogonal by Löwdin's method, and our own script averages over energy, so counts and shares are approximate.", "A shell's centre is the mean energy of the middle 80% of its filled states, over all its element's atoms, and its marks are the means around their 10% and 90% points. Its count includes its share of the bonds, so a formally empty shell has one too.", "Energies are from the valence-band top, and states are counted down to −17 eV. A shell may have gaps between its marks, so its centre is a mean and needn't be a level. Weight in a distant band can pull a mark far out, and the centre too.", "The shares of the highest filled and the lowest empty state are means over any states that are degenerate with them. Those within 0.3 eV can differ, since a flatter band nearby can outweigh that state.", "The rest of the states lies in shells that aren't named, such as most elements' outer s, or in no orbital, as between the atoms.", "These states are calculated without spin–orbit coupling, which would split Te 5p.", "The remaining notes are on the crystal's structure and ground state.", "The gap in r²SCAN+rVV10 is typically 20 to 30% too narrow, by our tests."], "structure": {"cell": {"a": 17.989, "b": 4.093, "c": 10.701, "beta": 106.44}, "sites": [["Al", "4i", 0.0656, 0, 0.0864], ["Al", "4i", 0.255, 0, 0.6962], ["Al", "4i", 0.3592, 0, 0.5782], ["Te", "4i", 0.0451, 0, 0.3265], ["Te", "4i", 0.3432, 0, 0.3234], ["Te", "4i", 0.344, 0, 0.9431]], "relaxed_in": "r²SCAN+rVV10", "starting_structure": "a calculated one from the Alexandria database"}, "values": {"filled_shells": {"Al 3p": {"electrons_per_atom": 1.9, "centre_eV": null, "lower_mark_eV": null, "upper_mark_eV": -0.8}, "Te 5s": {"electrons_per_atom": 1.7, "centre_eV": -11.13, "lower_mark_eV": -11.9, "upper_mark_eV": -6.7}, "Te 5p": {"electrons_per_atom": 4.3, "centre_eV": -2.68, "lower_mark_eV": -5.2, "upper_mark_eV": -1.0}}, "shares_within_0.3_eV_of_the_valence_band_top_percent": {"Te 5p": 61, "Al 3p": 27, "Te 5s": 2, "the rest": 10}, "shares_within_0.3_eV_of_the_conduction_band_bottom_percent": {"Al 3p": 48, "Te 5p": 24, "Te 5s": 7, "the rest": 22}, "shares_of_the_highest_filled_state_percent": {"Te 5p": 63, "Al 3p": 27, "Te 5s": 2, "the rest": 8}, "shares_of_the_lowest_empty_state_percent": {"Al 3p": 57, "Te 5p": 20, "Te 5s": 8, "the rest": 16}}, "ground_state": {"method": "r²SCAN+rVV10", "program": "our DFT code", "energy_above_hull_meV_per_atom": 3, "magnetic_order": "none"}, "notes_on_the_results": {"notes": ["Part of Al 3p lies far down, among the s bands, which pull its lower mark down to −11.3 eV, and can pull its centre too, which comes out at −3.79 eV, so neither is given as a value.", "The remaining notes are on the crystal's structure and ground state.", "An estimate puts this formula's other structure higher. It rests on a stored DFT result in our DFT code's r²SCAN, shifted by a fit to the scale of our DFT code's r²SCAN+rVV10. Only the shift depends on a structure that a learned potential relaxed."]}, "run_times": {"this_property": ["Our DFT code, r²SCAN+rVV10 single point with density of states (12 atoms, 147 k-points, 1,176-point k-mesh for the density of states): 70 s on 16 vCPUs (AMD EPYC)."]}}